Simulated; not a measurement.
{"material": "amorphous Hf₅₁Sc₃₀Sr₁₉ oxide", "family": "amorphous high-κ oxides", "design": {"base": "Hf", "second": "Sc", "second_percent": 30, "third": "Sr", "third_percent": 19, "fourth": null, "fourth_percent": 0, "nitrogen": 0}, "nominal_atomic_percent": {"Hf": 19.17, "O": 62.41, "Sc": 11.28, "Sr": 7.14}, "method": "One cell of this glass, which learned potentials quenched from the melt and DFT then relaxed. One cell's values scatter about the glass's. Springs kept the hot anions from pairing. So fast a quench leaves more disorder than a real glass has, and the composition may really crystallise or unmix. VASP then calculated the cells in r²SCAN+rVV10 at one k-point, without spin. A cell counts as relaxed if no force is over 0.15 eV/Å. A learned potential proposes how the ions follow a strain or a field, and directions in which it slides are pinned. That can leave one cell's modulus a fifth too high. The moduli are Voigt's averages, an upper bound. Neighbours are counted within 1.32 times the cation's usual distance to its three nearest anions, and their means are over the cations. The mean bond length averages each kind of bond's median. The formation energy is from the elements' crystals and molecules, whose runs had their own cutoff and k-meshes, with no correction. The electrons' responses are plain r²SCAN's. The spectrum is of independent electrons on a finer mesh, with the empty bands raised by HSE06's shift. Tauc's line is fitted where α is 30,000 to 200,000 per cm, and no gap is given where it ends well below the cells' lowest transitions. The index is at 633 nm, from ε∞ in a finite field, with that spectrum's dispersion.", "check_against_measurements": {"summary": "Against measurements on dense films and bulk glasses of oxides and oxynitrides, this method's mean error, and its root-mean-square error in a change, were: density 1% low and 5% (45 cases); Young's modulus 18% low and 21% (29 cases); index 1% high and 3% (34 cases); dielectric constant κ 3% low and 37% (76 cases); Tauc gap 13% low and 23% (31 cases, and 1 with no value). Over amorphous materials of all sorts, they were 1% high and 2% for 50 bond lengths, and 1% high and 13% for 53 coordination numbers. No formation energy or thermal conductivity was compared.", "properties": {"density": {"bar": "met", "least_change_taken_as_resolved": "12%"}, "Young's modulus": {"bar": "missed, with an error in a change of 21% (23% among films), against a bar of 11% and 64% for predicting no change", "least_change_taken_as_resolved": "26%"}, "refractive index": {"bar": "missed, with an error in a change of 4.1% among films, against a bar of 3.5% and 19% for predicting no change", "least_change_taken_as_resolved": "7%"}, "dielectric constant κ": {"bar": "missed, with an error in a change of 37% (45% among films), against a bar of 15% and 90% for predicting no change", "least_change_taken_as_resolved": "57%"}, "Tauc gap": {"bar": "missed, with an error in a change of 23%, against a bar of 9% and 39% for predicting no change", "least_change_taken_as_resolved": "26%"}, "mean bond length": {"bar": "missed, with an error in a change of 2.7% among films, against a bar of 2% and 22% for predicting no change", "least_change_taken_as_resolved": "4%"}, "mean coordination number": {"bar": "missed, with an error in a change of 13% (15% among films), against a bar of 10% and 69% for predicting no change", "least_change_taken_as_resolved": "17%"}}}, "atoms_in_the_cell": {"Hf": 19, "O": 60, "Sc": 10, "Sr": 7}, "density_g_per_cm3": 7.13, "youngs_modulus_gpa": 121.174, "mean_coordination": 6.222, "mean_bond_length_angstrom": 2.197, "formation_energy_ev_per_atom": -3.691, "static_dielectric_constant": 17.292, "refractive_index": 2.027, "tauc_gap_ev": 5.452, "bulk_modulus_gpa": 112.017, "shear_modulus_gpa": 45.909, "electronic_dielectric_constant": 3.99, "hse06_gap_between_levels_at_gamma_ev": 5.354, "failures": [], "structure_from_the_learned_potential": {"cubic_cell_side_angstrom": 10.809, "positions_angstrom": {"Hf": [[5.741, 2.632, 10.14], [10.647, 10.019, 9.581], [0.515, 1.178, 6.994], [3.846, 5.164, 1.463], [4.939, 8.697, 6.358], [10.629, 1.239, 1.159], [6.455, 3.543, 5.203], [4.998, 6.124, 4.267], [2.692, 6.95, 10.031], [7.45, 0.717, 7.144], [2.51, 0.145, 4.201], [9.481, 0.992, 4.13], [9.384, 5.844, 2.944], [7.692, 10.588, 1.019], [7.753, 8.722, 3.882], [10.113, 6.838, 9.595], [1.803, 7.074, 4.327], [1.621, 3.808, 3.919], [7.452, 8.649, 8.743]], "O": [[4.026, 1.509, 0.125], [2.861, 2.233, 4.031], [4.797, 4.6, 5.743], [6.228, 7.493, 7.473], [3.11, 5.407, 3.524], [6.0, 7.924, 4.591], [9.259, 0.472, 10.669], [0.191, 4.509, 2.779], [9.227, 9.894, 2.715], [6.172, 9.983, 7.576], [9.224, 8.636, 10.11], [9.918, 4.665, 7.511], [0.123, 2.95, 0.297], [5.02, 6.587, 2.252], [0.97, 8.15, 9.598], [4.432, 3.064, 8.705], [3.995, 0.292, 2.817], [6.732, 1.466, 0.888], [10.512, 10.708, 5.43], [0.444, 1.152, 9.053], [6.669, 9.428, 10.47], [9.925, 6.149, 0.676], [0.115, 2.532, 4.877], [7.77, 10.735, 4.943], [8.77, 9.923, 7.861], [6.553, 9.97, 2.641], [3.626, 7.354, 5.345], [1.335, 5.245, 5.359], [5.683, 2.306, 3.493], [3.666, 8.513, 10.586], [0.863, 5.311, 9.612], [8.155, 6.676, 8.912], [8.361, 4.494, 1.861], [7.493, 4.429, 6.636], [0.62, 9.914, 7.708], [6.491, 4.877, 3.737], [6.956, 4.141, 9.867], [4.261, 5.67, 10.358], [6.947, 1.502, 8.88], [5.312, 3.709, 1.257], [8.587, 7.981, 5.56], [2.611, 6.422, 8.019], [2.141, 6.269, 1.05], [9.246, 5.43, 4.886], [4.374, 10.268, 5.159], [3.543, 9.088, 7.683], [8.046, 7.303, 2.569], [6.026, 1.679, 6.048], [0.137, 7.317, 3.124], [2.212, 0.648, 6.114], [2.177, 9.018, 3.319], [8.226, 2.663, 4.422], [1.476, 3.063, 7.402], [0.726, 10.238, 0.608], [10.401, 7.206, 7.53], [9.235, 1.82, 6.973], [0.651, 0.574, 2.983], [2.517, 3.564, 1.684], [1.029, 8.228, 5.665], [8.962, 1.596, 2.204]], "Sc": [[8.648, 6.216, 6.752], [9.47, 3.643, 5.811], [10.068, 9.007, 6.38], [0.639, 4.845, 0.839], [1.814, 8.238, 7.486], [0.37, 9.218, 2.371], [5.787, 0.454, 4.165], [4.065, 2.13, 2.059], [1.086, 5.053, 7.462], [7.267, 3.003, 2.321]], "Sr": [[2.239, 2.738, 9.773], [7.029, 6.021, 0.591], [3.705, 2.455, 6.512], [5.433, 5.286, 8.138], [9.069, 3.001, 9.262], [4.499, 10.368, 9.459], [4.356, 8.896, 1.985]]}}, "structure_relaxed_by_dft": {"cubic_cell_side_angstrom": 10.804, "positions_angstrom": {"Hf": [[5.744, 2.621, 10.137], [10.627, 10.007, 9.576], [0.516, 1.174, 6.996], [3.843, 5.166, 1.465], [4.93, 8.691, 6.355], [10.615, 1.231, 1.161], [6.453, 3.539, 5.197], [5.003, 6.125, 4.264], [2.689, 6.94, 10.024], [7.462, 0.708, 7.134], [2.494, 0.144, 4.198], [9.482, 1.003, 4.139], [9.377, 5.848, 2.934], [7.694, 10.585, 1.038], [7.753, 8.728, 3.89], [10.11, 6.832, 9.587], [1.811, 7.067, 4.324], [1.619, 3.81, 3.902], [7.442, 8.652, 8.743]], "O": [[4.027, 1.513, 0.131], [2.853, 2.228, 4.031], [4.801, 4.604, 5.738], [6.205, 7.487, 7.481], [3.111, 5.401, 3.523], [6.005, 7.922, 4.6], [9.249, 0.461, 10.664], [0.181, 4.515, 2.774], [9.225, 9.87, 2.717], [6.178, 9.975, 7.565], [9.205, 8.622, 10.093], [9.911, 4.663, 7.512], [0.119, 2.942, 0.306], [5.016, 6.592, 2.251], [0.968, 8.146, 9.599], [4.43, 3.036, 8.691], [3.984, 0.29, 2.821], [6.728, 1.468, 0.883], [10.519, 10.694, 5.421], [0.455, 1.147, 9.059], [6.67, 9.437, 10.471], [9.922, 6.151, 0.678], [0.114, 2.531, 4.865], [7.774, 10.736, 4.951], [8.776, 9.922, 7.868], [6.554, 9.979, 2.657], [3.627, 7.354, 5.337], [1.323, 5.236, 5.35], [5.678, 2.306, 3.498], [3.67, 8.509, 10.569], [0.862, 5.311, 9.605], [8.159, 6.671, 8.886], [8.354, 4.496, 1.845], [7.499, 4.428, 6.629], [0.615, 9.908, 7.705], [6.493, 4.872, 3.723], [6.945, 4.145, 9.868], [4.258, 5.659, 10.352], [6.955, 1.508, 8.87], [5.309, 3.707, 1.261], [8.579, 7.99, 5.576], [2.615, 6.409, 8.011], [2.14, 6.264, 1.049], [9.246, 5.44, 4.881], [4.366, 10.266, 5.164], [3.533, 9.089, 7.679], [8.035, 7.308, 2.573], [6.033, 1.681, 6.048], [0.138, 7.305, 3.121], [2.21, 0.642, 6.114], [2.176, 9.007, 3.323], [8.228, 2.677, 4.419], [1.467, 3.058, 7.392], [0.709, 10.225, 0.614], [10.43, 7.185, 7.525], [9.244, 1.815, 6.957], [0.649, 0.569, 2.985], [2.507, 3.566, 1.696], [1.037, 8.221, 5.661], [8.939, 1.569, 2.21]], "Sc": [[8.642, 6.213, 6.75], [9.479, 3.656, 5.801], [10.076, 9.003, 6.377], [0.639, 4.837, 0.835], [1.805, 8.23, 7.49], [0.366, 9.201, 2.374], [5.78, 0.454, 4.178], [4.063, 2.132, 2.071], [1.088, 5.061, 7.445], [7.259, 3.01, 2.319]], "Sr": [[2.236, 2.742, 9.767], [7.015, 6.039, 0.588], [3.698, 2.453, 6.495], [5.433, 5.269, 8.131], [9.059, 3.024, 9.25], [4.491, 10.374, 9.441], [4.364, 8.906, 1.971]]}}, "run_times": ["melt and quench on the learned potential PET-MAD-S 1.6 (with VASP's single points, to correct its pressure), 6 runs (96 to 101 atoms): 6,600 to 7,264 s each on 4 vCPUs (AMD EPYC).", "r²SCAN+rVV10 relaxation in VASP, 6 runs (96 to 101 atoms): 498 to 2,868 s each on 16 vCPUs (AMD EPYC, Intel Xeon).", "r²SCAN response to a field in VASP, 4 runs (96 to 101 atoms): 1,071 to 2,615 s each on 16 vCPUs (AMD EPYC, Intel Xeon).", "r²SCAN+rVV10 force constants in VASP, 4 runs (96 to 101 atoms): 845 to 1,015 s each on 16 vCPUs (AMD EPYC, Intel Xeon).", "r²SCAN+rVV10 elastic constants in VASP, 6 runs (96 to 101 atoms): 1,321 to 2,465 s each on 16 vCPUs (AMD EPYC, Intel Xeon).", "HSE06 levels in VASP, 4 runs (96 to 101 atoms): 321 to 436 s each on 16 vCPUs (AMD EPYC, Intel Xeon).", "r²SCAN optical spectrum in VASP, 4 runs (96 to 101 atoms): 941 to 1,376 s each on 16 vCPUs (AMD EPYC)."]}